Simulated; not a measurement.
{"material": "amorphous Hf₆₅Al₂₂Si₁₃ oxide", "family": "amorphous high-κ oxides", "design": {"base": "Hf", "second": "Si", "second_percent": 13, "third": "Al", "third_percent": 22, "fourth": null, "fourth_percent": 0, "nitrogen": 0}, "nominal_atomic_percent": {"Al": 7.61, "Hf": 22.49, "O": 65.4, "Si": 4.5}, "method": "One cell of this glass, which learned potentials quenched from the melt and DFT then relaxed. One cell's values scatter about the glass's. Springs kept the hot anions from pairing. So fast a quench leaves more disorder than a real glass has, and the composition may really crystallise or unmix. VASP then calculated the cells in r²SCAN+rVV10 at one k-point, without spin. A cell counts as relaxed if no force is over 0.15 eV/Å. A learned potential proposes how the ions follow a strain or a field, and directions in which it slides are pinned. That can leave one cell's modulus a fifth too high. The moduli are Voigt's averages, an upper bound. Neighbours are counted within 1.32 times the cation's usual distance to its three nearest anions, and their means are over the cations. The mean bond length averages each kind of bond's median. The formation energy is from the elements' crystals and molecules, whose runs had their own cutoff and k-meshes, with no correction. The electrons' responses are plain r²SCAN's. The spectrum is of independent electrons on a finer mesh, with the empty bands raised by HSE06's shift. Tauc's line is fitted where α is 30,000 to 200,000 per cm, and no gap is given where it ends well below the cells' lowest transitions. The index is at 633 nm, from ε∞ in a finite field, with that spectrum's dispersion.", "check_against_measurements": {"summary": "Against measurements on dense films and bulk glasses of oxides and oxynitrides, this method's mean error, and its root-mean-square error in a change, were: density 1% low and 5% (45 cases); Young's modulus 18% low and 21% (29 cases); index 1% high and 3% (34 cases); dielectric constant κ 3% low and 37% (76 cases); Tauc gap 13% low and 23% (31 cases, and 1 with no value). Over amorphous materials of all sorts, they were 1% high and 2% for 50 bond lengths, and 1% high and 13% for 53 coordination numbers. No formation energy or thermal conductivity was compared.", "properties": {"density": {"bar": "met", "least_change_taken_as_resolved": "12%"}, "Young's modulus": {"bar": "missed, with an error in a change of 21% (23% among films), against a bar of 11% and 64% for predicting no change", "least_change_taken_as_resolved": "26%"}, "refractive index": {"bar": "missed, with an error in a change of 4.1% among films, against a bar of 3.5% and 19% for predicting no change", "least_change_taken_as_resolved": "7%"}, "dielectric constant κ": {"bar": "missed, with an error in a change of 37% (45% among films), against a bar of 15% and 90% for predicting no change", "least_change_taken_as_resolved": "57%"}, "Tauc gap": {"bar": "missed, with an error in a change of 23%, against a bar of 9% and 39% for predicting no change", "least_change_taken_as_resolved": "26%"}, "mean bond length": {"bar": "missed, with an error in a change of 2.7% among films, against a bar of 2% and 22% for predicting no change", "least_change_taken_as_resolved": "4%"}, "mean coordination number": {"bar": "missed, with an error in a change of 13% (15% among films), against a bar of 10% and 69% for predicting no change", "least_change_taken_as_resolved": "17%"}}}, "atoms_in_the_cell": {"Al": 8, "Hf": 22, "O": 66, "Si": 5}, "density_g_per_cm3": 7.315, "youngs_modulus_gpa": 112.925, "mean_coordination": 5.543, "mean_bond_length_angstrom": 1.995, "formation_energy_ev_per_atom": -3.494, "static_dielectric_constant": 15.765, "refractive_index": 1.939, "tauc_gap_ev": 5.742, "bulk_modulus_gpa": 117.112, "shear_modulus_gpa": 42.158, "electronic_dielectric_constant": 3.666, "hse06_gap_between_levels_at_gamma_ev": 5.582, "failures": [], "structure_from_the_learned_potential": {"cubic_cell_side_angstrom": 10.699, "positions_angstrom": {"Al": [[7.329, 2.059, 1.628], [0.778, 9.559, 6.238], [5.387, 10.684, 2.606], [5.225, 8.328, 1.16], [6.416, 3.15, 3.792], [0.698, 1.561, 4.571], [1.349, 10.095, 8.97], [0.895, 9.138, 0.966]], "Hf": [[6.467, 5.057, 0.858], [0.924, 7.138, 3.54], [8.719, 8.809, 5.089], [9.892, 0.791, 0.061], [10.033, 3.808, 2.264], [7.828, 7.09, 8.577], [3.72, 4.618, 3.391], [5.022, 9.53, 8.752], [3.54, 7.04, 6.049], [0.721, 4.592, 5.648], [8.504, 10.403, 7.931], [2.794, 9.997, 3.68], [8.411, 5.634, 5.661], [8.211, 9.263, 1.598], [4.516, 6.233, 9.125], [2.37, 5.198, 0.679], [0.923, 6.774, 8.505], [7.284, 2.496, 9.037], [5.624, 4.261, 6.317], [5.98, 7.359, 3.757], [9.827, 6.608, 0.582], [2.281, 1.604, 1.331]], "O": [[10.178, 10.177, 9.185], [4.639, 8.722, 2.787], [1.488, 0.953, 3.066], [6.204, 9.824, 1.15], [0.842, 7.798, 10.541], [0.1, 2.388, 1.04], [4.268, 5.384, 7.251], [4.419, 5.059, 0.111], [5.396, 8.329, 5.454], [1.359, 0.013, 0.091], [1.63, 0.001, 5.197], [0.421, 4.861, 10.267], [0.139, 4.871, 7.697], [6.829, 3.062, 0.249], [6.51, 5.99, 9.683], [9.002, 3.547, 9.254], [7.443, 9.254, 3.445], [10.09, 9.938, 1.281], [4.865, 10.367, 6.973], [9.656, 6.65, 9.114], [7.273, 10.076, 5.984], [0.021, 8.518, 4.804], [6.05, 1.637, 2.699], [5.607, 4.328, 2.519], [3.055, 6.231, 2.154], [8.275, 7.909, 0.105], [7.098, 5.625, 7.212], [4.661, 6.084, 4.602], [7.105, 2.293, 5.211], [8.398, 1.642, 7.296], [1.342, 2.613, 6.091], [6.912, 4.72, 4.745], [5.447, 0.927, 9.248], [10.261, 5.889, 4.675], [3.221, 10.482, 9.147], [5.927, 3.16, 7.853], [3.35, 2.158, 10.438], [4.657, 3.376, 4.724], [9.679, 1.295, 4.933], [8.694, 7.503, 6.704], [2.127, 5.384, 4.427], [9.777, 9.898, 6.556], [1.737, 6.329, 6.687], [2.546, 8.197, 4.755], [4.641, 8.065, 10.256], [4.209, 7.87, 7.807], [0.509, 5.549, 1.973], [6.215, 6.959, 1.745], [8.578, 5.14, 1.155], [3.239, 2.131, 7.878], [8.177, 3.142, 2.755], [7.864, 7.061, 4.345], [1.286, 8.674, 7.799], [3.698, 0.339, 2.042], [9.879, 7.716, 2.287], [8.149, 0.792, 9.638], [4.881, 10.633, 4.388], [0.373, 3.31, 3.886], [7.053, 8.997, 8.533], [2.656, 3.558, 1.915], [2.536, 6.071, 9.463], [1.213, 0.454, 7.574], [9.28, 3.739, 5.906], [0.749, 2.621, 8.782], [1.74, 8.784, 2.423], [8.336, 0.696, 1.39]], "Si": [[8.622, 2.213, 5.737], [3.875, 1.349, 9.173], [10.528, 3.963, 9.019], [5.653, 9.947, 5.667], [1.659, 1.976, 7.552]]}}, "structure_relaxed_by_dft": {"cubic_cell_side_angstrom": 10.662, "positions_angstrom": {"Al": [[7.316, 2.035, 1.638], [0.797, 9.527, 6.215], [5.386, 10.615, 2.604], [5.177, 8.276, 1.156], [6.383, 3.143, 3.771], [0.675, 1.562, 4.541], [1.363, 10.051, 8.935], [0.916, 9.114, 0.95]], "Hf": [[6.439, 5.031, 0.843], [0.936, 7.108, 3.533], [8.698, 8.823, 5.053], [9.866, 0.794, 0.048], [9.997, 3.814, 2.26], [7.803, 7.069, 8.548], [3.701, 4.609, 3.369], [5.011, 9.468, 8.76], [3.537, 7.013, 6.022], [0.719, 4.582, 5.643], [8.479, 10.354, 7.902], [2.789, 9.981, 3.661], [8.374, 5.64, 5.634], [8.181, 9.216, 1.579], [4.505, 6.166, 9.062], [2.359, 5.197, 0.66], [0.917, 6.738, 8.467], [7.228, 2.442, 9.028], [5.611, 4.219, 6.284], [5.972, 7.339, 3.744], [9.788, 6.594, 0.584], [2.284, 1.61, 1.312]], "O": [[10.168, 10.139, 9.139], [4.624, 8.711, 2.785], [1.487, 0.966, 3.041], [6.163, 9.77, 1.107], [0.866, 7.746, 10.515], [0.099, 2.385, 1.045], [4.226, 5.342, 7.184], [4.403, 5.031, 0.113], [5.372, 8.303, 5.437], [1.367, 0.024, 0.085], [1.609, 0.018, 5.16], [0.417, 4.825, 10.261], [0.142, 4.829, 7.686], [6.814, 3.04, 0.268], [6.491, 5.957, 9.646], [8.98, 3.471, 9.268], [7.37, 9.264, 3.427], [10.059, 9.877, 1.234], [4.83, 10.325, 6.982], [9.624, 6.598, 9.089], [7.245, 10.054, 5.978], [0.029, 8.491, 4.787], [6.038, 1.615, 2.708], [5.584, 4.312, 2.508], [3.063, 6.235, 2.136], [8.238, 7.879, 0.066], [7.052, 5.614, 7.178], [4.643, 6.07, 4.568], [7.031, 2.33, 5.242], [8.351, 1.634, 7.281], [1.323, 2.605, 6.068], [6.884, 4.732, 4.703], [5.47, 0.935, 9.208], [10.219, 5.863, 4.65], [3.229, 10.461, 9.139], [5.873, 3.2, 7.893], [3.37, 2.185, 10.393], [4.617, 3.357, 4.695], [9.608, 1.294, 4.897], [8.674, 7.5, 6.69], [2.121, 5.389, 4.414], [9.763, 9.884, 6.522], [1.712, 6.303, 6.651], [2.539, 8.188, 4.747], [4.587, 7.993, 10.223], [4.225, 7.82, 7.782], [0.508, 5.562, 1.975], [6.194, 6.932, 1.736], [8.545, 5.123, 1.157], [3.246, 2.133, 7.832], [8.15, 3.125, 2.768], [7.853, 7.079, 4.332], [1.311, 8.631, 7.767], [3.697, 0.351, 2.023], [9.783, 7.701, 2.293], [8.119, 0.745, 9.616], [4.85, 10.61, 4.389], [0.379, 3.304, 3.87], [7.016, 8.962, 8.503], [2.641, 3.562, 1.9], [2.528, 6.007, 9.392], [1.243, 0.431, 7.531], [9.235, 3.736, 5.893], [0.761, 2.581, 8.77], [1.723, 8.757, 2.42], [8.323, 0.682, 1.394]], "Si": [[8.569, 2.218, 5.728], [3.895, 1.364, 9.13], [10.493, 3.92, 9.013], [5.619, 9.924, 5.668], [1.665, 1.96, 7.52]]}}, "run_times": ["melt and quench on the learned potential PET-MAD-S 1.6 (with VASP's single points, to correct its pressure), 6 runs (96 to 101 atoms): 6,664 to 7,515 s each on 4 vCPUs (AMD EPYC).", "r²SCAN+rVV10 relaxation in VASP, 6 runs (96 to 101 atoms): 262 to 492 s each on 16 vCPUs (AMD EPYC, Intel Xeon).", "r²SCAN response to a field in VASP, 4 runs (96 to 101 atoms): 892 to 3,286 s each on 16 vCPUs (AMD EPYC, Intel Xeon).", "r²SCAN+rVV10 force constants in VASP, 4 runs (96 to 101 atoms): 435 to 1,059 s each on 16 vCPUs (AMD EPYC, Intel Xeon).", "r²SCAN+rVV10 elastic constants in VASP, 6 runs (96 to 101 atoms): 597 to 1,637 s each on 16 vCPUs (AMD EPYC, Intel Xeon).", "HSE06 levels in VASP, 4 runs (96 to 101 atoms): 160 to 528 s each on 16 vCPUs (AMD EPYC, Intel Xeon).", "r²SCAN optical spectrum in VASP, 4 runs (96 to 101 atoms): 450 to 981 s each on 16 vCPUs (AMD EPYC, Intel Xeon)."]}